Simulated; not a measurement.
{"formula": "YVO4", "space_group": "Cmcm", "property": "orbital make-up of the electronic states", "method": {"name": "r²SCAN, with Löwdin's projections of the states", "program": "our DFT code", "known_error": "In our tests on 61 crystals, our DFT code and VASP agreed within 0.05 eV on a centre and 1 point on a share nine times in ten, but another choice of orbitals often changes a share by 10 to 60% of itself, and typically moves a centre by 0.1 eV, or by 0.3 for an early metal's d and 0.7 for a metal's p."}, "notes": ["Our DFT code projects the states on free atoms' orbitals, made orthogonal by Löwdin's method, and our own script averages over energy, so counts and shares are approximate.", "A shell's centre is the mean energy of the middle 80% of its filled states, over all its element's atoms, and its marks are the means around their 10% and 90% points. Its count includes its share of the bonds, so a formally empty shell has one too.", "What a shell has below the lowest energy that is counted, as in the 2s bands of N, O and F, is left out, so its count can be short.", "Energies are from the valence-band top, and states are counted down to −12 eV. A shell may have gaps between its marks, so its centre is a mean and needn't be a level. Weight in a distant band can pull a mark far out, and the centre too.", "The shares of the highest filled and the lowest empty state are means over any states that are degenerate with them. Those within 0.3 eV can differ, since a flatter band nearby can outweigh that state.", "The rest of the states lies in shells that aren't named, such as most elements' outer s, or in no orbital, as between the atoms. Most metals' empty p shells aren't projected on, so their neighbours' counts and shares take in part of that weight.", "The d shell of Y is wide enough to take in part of the neighbours' states, so its weight in the filled states can be too high.", "The remaining notes are on the crystal's structure and ground state.", "In our tests on thirteen oxides of pentavalent V, the gap in r²SCAN was from 13% narrower than the measured one to 30% wider, and more often wider."], "values": {"filled_shells": {"Y 4d": {"electrons_per_atom": 1.1, "centre_eV": -2.53, "lower_mark_eV": -3.5, "upper_mark_eV": -0.8}, "V 3d": {"electrons_per_atom": 2.9, "centre_eV": -2.91, "lower_mark_eV": -3.5, "upper_mark_eV": -1.8}, "O 2p": {"electrons_per_atom": 4.8, "centre_eV": -1.84, "lower_mark_eV": -3.3, "upper_mark_eV": -0.4}}, "shares_within_0.3_eV_of_the_valence_band_top_percent": {"O 2p": 97, "V 3d": 1, "Y 4d": 1, "the rest": 1}, "shares_within_0.3_eV_of_the_conduction_band_bottom_percent": {"V 3d": 69, "O 2p": 16, "Y 4d": 13, "the rest": 2}, "shares_of_the_highest_filled_state_percent": {"O 2p": 98, "V 3d": 1, "the rest": 1}, "shares_of_the_lowest_empty_state_percent": {"V 3d": 69, "Y 4d": 19, "O 2p": 11, "the rest": 1}}, "structure": {"cell": {"a": 5.781, "b": 8.639, "c": 7.165}, "sites": [["Y", "4a", 0, 0, 0], ["V", "4c", 0, 0.3648, 0.25], ["O", "8f", 0, 0.2555, 0.0582], ["O", "8g", 0.2452, 0.9757, 0.25]], "relaxed_in": "r²SCAN", "starting_structure": "a calculated one from the Open Quantum Materials Database"}, "ground_state": {"method": "r²SCAN", "program": "our DFT code", "energy_above_hull_meV_per_atom": 97, "magnetic_order": "none"}, "notes_on_the_results": {"notes": ["The remaining notes are on the crystal's structure and ground state.", "The crystal lies 97 meV per atom above another structure of this formula, a measured one (COD 9009764) in space group I4_1/amd."]}, "run_times": {"this_property": ["Our DFT code, r²SCAN single point with density of states (12 atoms, 100 k-points, 1,152-point k-mesh for the density of states): 16 s on 16 vCPUs (AMD EPYC)."]}}